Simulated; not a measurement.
{"formula": "SrIn", "space_group": "Cmcm", "property": "electric field gradients and quadrupole couplings", "method": {"name": "r²SCAN", "program": "dft", "known_error": "In our tests on 74 crystals, 83 quadrupole couplings of various elements lay typically 10% from the measured ones, and within 25% four times in five, though small ones can be far off."}, "notes": ["The gradients are for atoms at rest. Vzz is the tensor's principal value of largest size. A coupling is the size of eQVzz/h, for the isotope's tabulated quadrupole moment Q (Stone, IAEA, INDC(NDS)-0833, 2021).", "Spin–orbit coupling is left out, which can move the gradients at and beside In. In our tests it moved some heavy elements' by next to nothing, and Bi's in Bi₂Se₃ by over half."], "caution": "Some of these results are doubtful; see the notes after them.", "values": {"sites": {"Sr": {"Vzz_1e21_V_per_m2": 2.07, "asymmetry": 0.13, "isotope": "87Sr", "quadrupole_coupling_size_MHz": 15.3, "highest_NQR_line_MHz": 2.54}, "In": {"Vzz_1e21_V_per_m2": 10.8, "asymmetry": 0.34, "Vzz_axis": "along a", "isotope": "115In", "quadrupole_coupling_size_MHz": 202, "highest_NQR_line_MHz": 33.4}}}, "structure": {"cell": {"a": 4.458, "b": 12.791, "c": 4.969}, "sites": [["Sr", "4c", 0, 0.1456, 0.25], ["In", "4c", 0, 0.4289, 0.25]], "relaxed_in": "r²SCAN", "starting_structure": "a calculated one from the Alexandria database"}, "ground_state": {"method": "r²SCAN", "program": "dft", "energy_above_hull_meV_per_atom": 0, "magnetic_order": "none"}, "notes_on_the_results": {"notes": ["By Löwdin's projections, In's p orbital along the axis of Vzz holds 0.72 electrons, and the two across it 0.80 each on average. These counts move charge from anions to cations, so they compare only between sites with like neighbours, and to about 0.03 electron. In our tests an imbalance of under 0.2 electron followed the gradient poorly.", "At Sr, a coarser mesh of k-points may change the gradient by up to a quarter, or by 0.04 × 10²¹ V/m² where it is small."]}, "run_times": {"this_property": ["r²SCAN single point with electric field gradients, 2 runs (4 atoms): 7 s (3,024 k-points) and 12 s (6,912 k-points) on 16 vCPUs (AMD EPYC).", "r²SCAN single point (4 atoms, 1,536 k-points): 21 s on 4 vCPUs (AMD EPYC).", "Together these used 6.5 vCPU-minutes."]}}